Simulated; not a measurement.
{"formula": "Na2LaHgF8", "space_group": "P-1", "property": "refractive index and optical absorption", "method": {"name": "r²SCAN by independent particles, moved to HSE06's gap, without excitons, local fields, phonons or spin–orbit coupling", "program": "dft", "known_error": "We have no test on magnets, and in our tests on 54 other crystals with direct gaps over 1.2 eV, it missed the refractive index measured below the gap by 3% on average."}, "notes": ["The onsets share the error of HSE06's gap. We have no test on such magnets, and in our tests on 44 magnetic insulators of 3d metals HSE06 missed the measured gap by 0.7 eV on average.", "Coordinates of k are in the reciprocal axes of the conventional cell.", "The remaining notes are on the crystal's structure and ground state.", "r²SCAN can choose the wrong magnetic order, or give one to a crystal that really has none."], "caution": "Some of these results are doubtful; see the notes after them.", "values": {"refractive_index_at_long_wavelengths": 1.66, "electronic_permittivity": 2.78, "refractive_index_at_589_nm": 1.78, "refractive_index_at_589_nm_by_polarisation": {"at 48° from b": 1.53, "at 45° from c": 1.83, "at 42° from b": 1.97}, "birefringence_at_long_wavelengths": 0.295, "birefringence_at_589_nm": 0.446, "abbe_number": null, "onset_of_direct_absorption_at_1_per_μm_eV": 2.38, "onset_above_band_gap_eV": 0.27, "onset_of_direct_absorption_at_10_per_μm_eV": 3.18, "direct_absorption_at_589_nm_per_μm": 0, "efficiency_of_an_ideal_solar_cell_0.5_μm_thick_by_direct_absorption_percent": 12.9}, "structure": {"cell": {"a": 3.975, "b": 5.477, "c": 7.939, "alpha": 87.86, "beta": 90.05, "gamma": 86.91}, "sites": [["Na", "2i", 0.4951, 0.5033, 0.2582], ["La", "1a", 0, 0, 0], ["Hg", "1b", 0, 0, 0.5], ["F", "2i", 0.0287, 0.2703, 0.7645], ["F", "2i", 0.0453, 0.2128, 0.2768], ["F", "2i", 0.4287, 0.765, 0.4881], ["F", "2i", 0.4959, 0.2445, 0.0283]], "relaxed_in": "r²SCAN", "starting_structure": "a calculated one from the Alexandria database"}, "ground_state": {"method": "r²SCAN", "program": "dft", "energy_above_hull_meV_per_atom": 49, "magnetic_order": "ferromagnetic", "kind_of_order_is_decided_in_this_method": false}, "notes_on_the_results": {"notes": ["Every transition is moved up by 1.19 eV, which makes the least direct gap 2.33 eV, as in HSE06. The band gap in HSE06 is 2.11 eV, and without a phonon or the flip of a spin nothing is absorbed between the two.", "The transition across r²SCAN's least direct gap, at a point near k = (0.12, 0.07, 0.26), is forbidden or nearly so: its Kane energy 2|p|²/m is under 0.01 eV. No transition at that point up to 3.0 eV higher has a mean Kane energy of 1 eV.", "Some polarisation reaches 1 per μm at 2.34 eV, and at 2.47 eV all of them do, a spread of 0.13 eV. The first polarisation lies at 38° from c and the last at 19° from a, 79° apart.", "Up to 9 eV, the mean ε₂, smoothed by 0.1 eV, has 5 peaks, of which the lowest in energy and the most prominent are 1.0 at 2.8 eV, 1.4 at 3.5 eV, 1.2 at 4.1 eV and 1.7 at 4.8 eV.", "The mean index rises by 0.2025 from 656 to 486 nm, for an Abbe number of 3.8, which doesn't count, since the crystal absorbs at or near those wavelengths.", "The mean indices, the absorption, its onsets and the efficiency are from n and k averaged over the three principal polarisations, whose permittivities are the eigenvalues of the complex tensor. The electronic permittivity is the mean of those eigenvalues in the static limit, and so needn't be the mean index squared.", "Sunlight (AM1.5G) offers 12.3 mA/cm² above the band gap of 2.11 eV, of which a film 500 nm thick on a mirror, with no reflection at its front, absorbs 7.8 by direct transitions. With only the radiative loss of a perfect absorber with that gap, a film's efficiency would be 12.9%. That is as uncertain as the absorption near the edge.", "The shift exceeds the gap that it corrects, so the strength of the absorption near the edge is uncertain. Where that absorption is strong, the index is uncertain too, even at long wavelengths. In a magnet one shift for all transitions is crude, and those within an ion's own shell, which colour many such crystals, are missing. If p, d or f levels of Hg form a band edge, spin–orbit coupling mixes them, which can brighten a weak or forbidden transition, though not one that parity forbids, and can shrink the spread between polarisations. r²SCAN misplaces the f levels of La, so the transitions from or to them are unreliable.", "The remaining notes are on the crystal's structure and ground state.", "The magnetic order is undecided, since the lowest states are too close to rank with confidence.", "The gap depends on the order: in r²SCAN and on the same k-points, another state, with opposed spins and no net moment, has a gap that is 0.08 eV wider.", "At its size, the gap in r²SCAN is typically 20 to 40% too narrow, by our tests, and can be under half the real one."]}, "run_times": {"this_property": ["HSE06 single point with band energies (12 atoms, 48 k-points, bands at 6 k-points, spin-polarised): 26 s on 16 vCPUs (Intel Xeon).", "r²SCAN single point with independent-particle optics (12 atoms, 240 k-points, 60-point k-mesh for the optics, 103 bands, k·p interpolation between the k-points, spin-polarised): 31 s on 16 vCPUs (Intel Xeon).", "r²SCAN single point with independent-particle optics (12 atoms, 240 k-points, 1 k-point for the optics, 29 empty bands, spin-polarised): 70 s on 16 vCPUs (Intel Xeon).", "Together these used 34 vCPU-minutes."]}}